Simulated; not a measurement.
{"formula": "ErPtSn", "space_group": "P-62m", "property": "surface energy and work function", "of": {"face": "(1 0 -1 0)", "termination": "Er, with Pt at 0.46 Å beneath it as cut"}, "method": {"name": "r²SCAN on a slab", "program": "our DFT code", "known_error": "In our r²SCAN tests, work functions were 0.2 eV too low on average and up to 0.7 (37 faces of 16 crystals), and five elements' mean surface energies within 21% of measurement; compounds' are untested."}, "notes": ["The surface stress is rough: in our test on one face of a metal, it went from 0.8 to 1.9 N/m with the mesh and the thickness.", "The cut breaks 13.5 Er–Pt (3.01 Å), 13.5 Er–Sn (3.19 Å) and 6.8 Pt–Sn (2.79 Å) bonds per nm², for the two new faces together.", "The slab is bare and stoichiometric. A learned potential (PET-OMat) chose its cut and starting positions, from which r²SCAN relaxed it. A reconstruction may have been missed, and no other thickness was tried.", "The values leave out spin–orbit coupling.", "The remaining notes are on the crystal's structure and ground state.", "Er is calculated as trivalent, with its 4f electrons held in the core, so their moment and levels are left out. Its PAW file is pslibrary's, regenerated with an added f projector that was set by agreement with VASP.", "The ground state's values with spin–orbit coupling are our DFT code's without it, plus the changes that VASP finds in r²SCAN, since our DFT code can't add it with our PAW files that hold 4f electrons in the core."], "caution": "The crystal's structure or ground state is in some doubt; see the notes after the results.", "structure": {"cell": {"a": 7.437, "c": 3.973}, "sites": [["Er", "3f", 0.4046, 0, 0], ["Pt", "1a", 0, 0, 0], ["Pt", "2d", "1/3", "2/3", 0.5], ["Sn", "3g", 0.74, 0, 0.5]], "relaxed_in": "r²SCAN", "starting_structure": "a calculated one from the Materials Project", "slab": {"atoms": 18, "thickness_A": 12.9, "surface_cell": {"a": 3.97, "b": 7.44, "gamma": 90.0}}}, "values": {"surface_energy_J_per_m2": 1.4, "work_function_eV": 3.45, "tensile_surface_stress_averaged_over_directions_N_per_m": 1.4, "outer_atoms_move_out_from_slab_middle_A": {"Er": -0.21}}, "ground_state": {"method": "r²SCAN", "program": "our DFT code", "energy_above_hull_meV_per_atom": 0, "magnetic_order_without_4f_moments": "none"}, "notes_on_the_results": {"notes": ["The remaining notes are on the crystal's structure and ground state.", "Learned potentials relaxed some other structures of this formula and put them higher, and DFT didn't calculate them, so one may still be lower."]}, "run_times": {"this_property": ["The learned potential PET-OMat, first guess at the structure, which DFT may not use (9 atoms): 8 s on 4 vCPUs (AMD EPYC).", "The learned potential PET-OMat, screening and relaxations of candidate slabs, 3 runs (at most 112 atoms): from 27 s (1 face) to 2.5 min (11 faces) on 16 vCPUs (Intel Xeon), summing to 3.6 min.", "Our DFT code, r²SCAN relaxation in a fixed cell, 3 runs (cell with vacuum): from 15 s (18 atoms, 50 k-points, 4 steps) to 2.1 min (36 atoms, 25 k-points, 5 steps) on 16 vCPUs, summing to 3.2 min.", "Our DFT code, r²SCAN single point, 3 runs (cell with vacuum): from 37 s (36 atoms, 49 k-points) to 45 s (18 atoms, 112 k-points) on 16 vCPUs, summing to 2.0 min.", "Our DFT code, r²SCAN single point, 3 runs (9 atoms): from 48 s (1,088 k-points) to 3.0 min (1,176 k-points) on 4 vCPUs (Intel Xeon), summing to 6.7 min.", "Together these used 2.8 vCPU-hours.", "These runs were for 3 cuts of its faces together."]}}